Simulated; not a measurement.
{"formula": "In3GaTe4", "space_group": "I-42m", "property": "lattice thermal conductivity", "of": {"temperature_K": 300}, "method": {"name": "harmonic phonons by finite displacements in r²SCAN+rVV10", "program": "Our DFT code for the forces and phonopy 4.13 for the interpolation, with our own scripts for the force constants and sums", "known_error": "In our tests of r²SCAN, 11 of 136 crystals with a measured structure had an imaginary mode, and in 7 crystals whose lowest mode was at 20i to 73i cm⁻¹, VASP's lay within 9 cm⁻¹ of it."}, "notes": ["The electrons are smeared by 0.15 eV, which weakens any anomaly that comes from the Fermi surface.", "In a metal an imaginary mode can depend on the functional: in our test on a compound without moments, one of about 70i cm⁻¹ in r²SCAN was a real 75 in PBEsol.", "The k-points can move a metal's low modes far: in our tests a denser mesh raised one by half in one metal, and made a large imaginary one real in another.", "The values leave out spin–orbit coupling."], "caution": "Some of these results are doubtful; see the notes after them.", "structure": {"cell": {"a": 8.437, "c": 6.965}, "sites": [["In", "2a", 0, 0, 0], ["In", "4c", 0, 0.5, 0], ["Ga", "2b", 0, 0, 0.5], ["Te", "8i", 0.1767, 0.1767, 0.2673]], "relaxed_in": "r²SCAN+rVV10", "starting_structure": "a calculated one from the Materials Project"}, "values": {"conductivity_W_per_m_K": null}, "ground_state": {"method": "r²SCAN+rVV10", "program": "our DFT code", "energy_above_hull_meV_per_atom": 76, "magnetic_order": "none"}, "notes_on_the_results": {"notes": ["No conductivity was calculated, since the Boltzmann equation needs every phonon to be real.", "The imaginary modes weren't calculated again with more k-points, although too few can make one where the bands are steep.", "There are imaginary modes at 3 of the 4 wavevectors that were calculated. The lowest calculated mode is 39i cm⁻¹ at Γ. It has 55% of its kinetic energy on Te and 45% on In. In moves furthest. So the crystal, as calculated, would distort at 0 K, unless zero-point motion prevents it. Heat can make such a structure stable, which harmonic phonons can't show.", "The remaining notes are on the crystal's structure and ground state.", "The ground state's bands, in r²SCAN+rVV10, touch or overlap only slightly, and that functional can close a real gap."]}, "run_times": {"this_property": ["Our DFT code, r²SCAN+rVV10 single point (8 atoms, 360 k-points): 28 s on 4 vCPUs (AMD EPYC).", "Our DFT code, r²SCAN+rVV10 single point, 35 runs: from 17 s (8 atoms, 360 k-points) to 62 s (16 atoms, 180 k-points) on 16 vCPUs, summing to 25 min.", "phonopy, phonon spectrum and thermal properties from given force constants (8 atoms): 2 s on 4 vCPUs (AMD EPYC).", "phonopy, phonon density of states from given force constants (8 atoms): 2 s on 4 vCPUs (AMD EPYC).", "Together these used 6.7 vCPU-hours."]}}